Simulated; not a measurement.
{"formula": "AgZn(SeO4)2", "space_group": "C2/m", "property": "relaxed structure and formation energy", "method": {"name": "r²SCAN", "program": "dft", "known_error": "On oxides and halides in our tests, it missed measured formation enthalpies by 0.07 eV per atom and volumes by 1% on average. Its competing phases and elements may have used any of our builds. Put on one zero, their energies agreed within 0.13 meV per atom in nine of ten, but about one magnetic run in fifty ended in another state."}, "notes": ["A learned potential took the relaxation's first steps, and DFT finished it. No distortion of lower symmetry was looked for, except any that an order of spins or orbitals brings, so the crystal may be unstable against one.", "The hull is built from a list of measured and predicted phases of these elements, in the same method. Most of those were relaxed by a learned potential and then loosely by DFT, which in a few left the potential's cell as it was.", "In our tests the cohesive energies of 22 transition metals missed by 0.4 eV per atom on average, and a compound carries its elements' errors in proportion.", "A label such as O1 counts that element's sites, in the structure's order.", "Through its 6 O, Ag shares edges with 2 Zn, and corners with 6 Se. Through its 6 O, Zn shares edges with 2 Ag, and corners with 6 Se. Through its 4 O, Se shares corners with 3 Ag and 3 Zn.", "The formation energy is relative to fcc Ag, hcp Zn, trigonal Se and O₂ molecules.", "Our list of phases has no other structure of this formula, so none was compared.", "Its gap is called direct or indirect in the zone of the magnetic cell, which is twice as large as the crystal's primitive cell and folds its bands.", "r²SCAN can choose the wrong magnetic order, or give one to a crystal that really has none."], "caution": "Some of these results are doubtful; see the notes after them.", "values": {"formation_energy_eV_per_atom": -0.748, "energy_above_hull_meV_per_atom": 17, "cohesive_energy_eV_per_atom": 3.43, "band_gap_eV": 0.48, "gap_is_direct": false, "least_direct_gap_eV": 0.62, "density_g_per_cm3": 4.79, "volume_Å3_per_atom": 13.27, "magnetic_order": "antiferromagnetic", "kind_of_order_is_decided_in_this_method": true, "net_moment_μB_per_formula_unit": 0.0, "dimensions_of_bonding": 3, "is_polar": false, "nearest_neighbours_Å": {"Se–O": 1.63, "Zn–O": 2.0, "Ag–O": 2.1}, "neighbours": {"Ag": "6 O (2 at 2.10 and 4 at 2.41 Å, the nearest two 180° apart) [AgO₆ octahedron, uneven bonds, angles 73 to 107°]", "Zn": "6 O (2 at 2.00 and 4 at 2.13 Å) [ZnO₆ octahedron, angles 85 to 95°]", "Se": "4 O (1 at 1.63, 1 at 1.65 and 2 at 1.66 Å) [SeO₄ tetrahedron, angles 107 to 116°]", "O1": "1 Se at 1.63 Å and 1 Zn at 2.00 Å (Se–O–Zn 136°)", "O2": "1 Se at 1.65 Å and 1 Ag at 2.10 Å (Se–O–Ag 128°)", "O3": "1 Se at 1.66 Å, 1 Zn at 2.13 Å (Se–O–Zn 128°) and 1 Ag at 2.41 Å"}, "shortest_distances_of_other_pairs_Å": {"Ag–Zn": 3.47}, "lowest_mixture_of_other_formulas": [{"formula": "ZnSeO4", "space_group": "Pnma", "share_of_atoms": 0.5, "formation_energy_eV_per_atom": -1.035, "structure_is_from": "the Materials Project"}, {"formula": "Ag2SeO4", "space_group": "Fddd", "share_of_atoms": 0.292, "formation_energy_eV_per_atom": -0.54, "structure_is_from": "the Materials Project"}, {"formula": "SeO2", "space_group": "P4_2/mbc", "share_of_atoms": 0.125, "formation_energy_eV_per_atom": -0.705, "structure_is_from": "the Materials Project"}, {"formula": "O2", "space_group": "C2/m", "share_of_atoms": 0.083, "formation_energy_eV_per_atom": -0.028, "structure_is_from": "the Materials Project"}], "energy_above_that_mixture_meV_per_atom": 17}, "structure": {"cell": {"a": 8.257, "b": 5.569, "c": 6.933, "beta": 92.29}, "sites": [["Ag", "2a", 0, 0, 0], ["Zn", "2c", 0, 0, 0.5], ["Se", "4i", 0.3505, 0, 0.2685], ["O", "4i", 0.2379, 0, 0.4558], ["O", "4i", 0.2524, 0, 0.0556], ["O", "8j", 0.0315, 0.2582, 0.7251]], "relaxed_in": "r²SCAN", "before_relaxation": {"source": "a calculated one, made by putting other elements into a structure from the Materials Project or the Crystallography Open Database and relaxing it with the learned potential PET-OMat", "space_group": "C2/m", "cell": {"a": 8.436, "b": 5.678, "c": 7.073, "beta": 92.73}, "sites": [["Ag", "2a", 0, 0, 0], ["Zn", "2c", 0, 0, 0.5], ["Se", "4i", 0.3472, 0, 0.2698], ["O", "4i", 0.2363, 0, 0.4573], ["O", "4i", 0.2479, 0, 0.0572], ["O", "8j", 0.035, 0.2582, 0.7254]]}}, "notes_on_the_results": {"notes": ["Without a U, the gap in r²SCAN of a compound with moments on an open d shell can be several times too narrow."]}, "run_times": {"relaxation_and_ground_state": ["The learned potential PET-MAD, first guess at the structure, which DFT may not use (12 atoms): 15 s on 4 vCPUs (AMD EPYC).", "r²SCAN single point, 9 runs (12 atoms): from 5 s (60 k-points, spin-polarised) to 24 s (240 k-points, spin-polarised) on 4 vCPUs, summing to 3.0 min.", "r²SCAN single point, 6 runs (24 atoms, spin-polarised): from 8 s (72 k-points, light settings) to 22 s (144 k-points) on 16 vCPUs (AMD EPYC), summing to 80 s.", "r²SCAN relaxation (12 atoms, 147 k-points, spin-polarised, 6 steps): 5 s on one H100 GPU.", "r²SCAN single point with band energies (24 atoms, 144 k-points, bands at 209 k-points, spin-polarised): 4 s on one H100 GPU.", "r²SCAN single point with band energies, 2 runs (24 atoms, 144 k-points, spin-polarised): 30 s (bands at 15 k-points) and 35 s (bands at 52 k-points) on 16 vCPUs.", "Together these used 52 vCPU-minutes and 10 s of an H100."]}}